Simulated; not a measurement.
{"formula": "LiPbSeI", "space_group": "R3m", "property": "refractive index and optical absorption", "method": {"name": "r²SCAN+rVV10 by independent particles, moved to HSE06's gap, without excitons, local fields, phonons or spin–orbit coupling", "program": "dft", "known_error": "In our tests on 54 crystals with direct gaps over 1.2 eV, it missed the refractive index measured below the gap by 3% on average, while Abbe numbers were about a quarter too high, and absorption near the edge was often only half the measured."}, "notes": ["If p, d or f levels of Pb and I form a band edge, spin–orbit coupling mixes them, which can shrink the spread between polarisations.", "The onsets share the error of HSE06's gap. In our tests on ten halides of Tl or Pb, HSE06 without spin–orbit coupling missed the measured gap by 0.3 eV on average, either way.", "In our tests on five halides of Tl or Pb, HSE06's gap with the coupling was 0.4 to 1.0 eV narrower than the measured one.", "Coordinates of k are in the reciprocal axes of the conventional cell.", "The remaining notes are on the crystal's structure and ground state.", "Without spin–orbit coupling, the gap in r²SCAN+rVV10 of a compound of Pb, Bi or Po can be far wider than the real one, as it is in PbTe and Bi₂Te₃.", "With spin–orbit coupling a gap in r²SCAN+rVV10 is usually too narrow, so it needn't be nearer the real one than the gap without."], "caution": "Some of these results are doubtful; see the notes after them.", "values": {"refractive_index_at_long_wavelengths": 2.69, "electronic_permittivity": 7.21, "refractive_index_at_589_nm": 2.96, "refractive_index_at_589_nm_by_polarisation": {"across c": 2.95, "along c": 2.99}, "birefringence_at_long_wavelengths": 0.027, "birefringence_at_589_nm": 0.044, "abbe_number": null, "onset_of_direct_absorption_at_1_per_μm_eV": 2.5, "onset_above_band_gap_eV": 0.37, "onset_of_direct_absorption_at_10_per_μm_eV": 3.14, "direct_absorption_at_589_nm_per_μm": 0, "efficiency_of_an_ideal_solar_cell_0.5_μm_thick_by_direct_absorption_percent": 9.9}, "structure": {"cell": {"a": 4.246, "c": 21.739}, "sites": [["Li", "3a", 0, 0, 0], ["Pb", "3a", 0, 0, 0.4766], ["Se", "3a", 0, 0, 0.7366], ["I", "3a", 0, 0, 0.2558]], "relaxed_in": "r²SCAN+rVV10", "starting_structure": "a calculated one from the Alexandria database"}, "ground_state": {"method": "r²SCAN+rVV10", "program": "dft", "energy_above_hull_meV_per_atom": 44, "magnetic_order": "none"}, "notes_on_the_results": {"notes": ["Every transition is moved up by 0.23 eV, which makes the least direct gap 2.44 eV, as in HSE06. The band gap in HSE06 is 2.12 eV, and without phonons nothing is absorbed between the two.", "The transition across r²SCAN+rVV10's least direct gap, at the zone-boundary point k = (0, 0, 1.5), is allowed: its Kane energy 2|p|²/m is 1.33 eV, as a mean over polarisations (0.00 across c and 4.0 along c).", "Some polarisation reaches 1 per μm at 2.45 eV, and at 2.60 eV all of them do, a spread of 0.16 eV. By axis, it is first reached at 2.60 eV across c and 2.45 eV along c.", "Up to 9 eV, the mean ε₂, smoothed by 0.1 eV, has peaks of 18 at 4.3 eV, 4.7 at 6.7 eV and 5.7 at 7.8 eV.", "The mean index rises by 0.2898 from 656 to 486 nm, for an Abbe number of 6.8, which doesn't count, since the crystal absorbs at or near those wavelengths.", "Sunlight (AM1.5G) offers 12.0 mA/cm² above the band gap of 2.12 eV, of which a film 500 nm thick on a mirror, with no reflection at its front, absorbs 5.9 by direct transitions. With only the radiative loss of a perfect absorber with that gap, a film's efficiency would be 9.9%. With so indirect a gap a real film also absorbs with a phonon's help, as silicon does, and could be far more efficient.", "Spin–orbit coupling, which is left out, narrows the least direct gap by 0.68 eV, and may move the onsets by as much. The absorption at 589 nm could then be much stronger. A solar cell's efficiency could be far from this one."]}, "run_times": {"this_property": ["HSE06 single point with band energies (4 atoms, 108 k-points, bands at 3 k-points): 16 s on 16 vCPUs (Intel Xeon).", "r²SCAN+rVV10 single point with independent-particle optics (4 atoms, 196 k-points, 46 bands, k·p interpolation between the k-points): 27 s on 4 vCPUs (Intel Xeon).", "r²SCAN+rVV10 single point with independent-particle optics (4 atoms, 196 k-points, 1 k-point for the optics, 9 empty bands): 15 s on 4 vCPUs (Intel Xeon).", "Together these used 7.1 vCPU-minutes."]}}